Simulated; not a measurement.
{"material": "amorphous SiO₂/largely crystalline HfO₂ with an oxide layer of 50% P and 50% V, at 10.9×10¹⁴ cations/cm²", "family": "thinner and thicker dipole layers between amorphous silica and largely crystalline hafnia", "design": {"dopant": "P", "codopant": "V", "share": 50, "cations": 12}, "added_cations_1e14_per_cm2": {"P": 5.44, "V": 5.44}, "method": "Learned potentials made this structure. NEP89 quenched the two films, and PET-MAD relaxed them, and then, with every mass set to 25 u, melted the middle of the stack at 5000 K, held it at 3200 K for 4.5 ps, cooled it to 1400 K in 9 ps and then to 100 K, and relaxed it. r²SCAN at 500 eV (PAW, Γ point, dipole correction) then relaxed it for up to 12 steps, towards 0.12 eV/Å. Atoms tagged 0 stayed where the potentials put them, and those tagged 2 moved as one body. The undoped stacks' and crystalline oxides' values were calculated beforehand in the DFT code, with the same PAW files. A threshold shift is the vacuum step of a blank, which is the same stack with a layer of HfO₂, less this stack's. In trials with P alone, at eight cations a cell, no chain of bonds joined the silica to the hafnia in 3 of 16 cells. The shift of such a cell is that of two separate faces with the oxide between them, and not of a bonded gate stack. The blank's layer has as many cations as this one. What HSE06 adds to the blank is taken from a blank with eight. No cell was tested for whether bonds still join the silica to the hafnia.", "check_against_measurements": "At this dose the method failed its check. With La, Al and Y, mean shifts from the blank were 0.37 V off, where predicting no shift gives 0.29, though the three came out in the measured order. From the stack with no layer, which wasn't the check's zero, they were 0.20 V off. The measured values were interpolated or scaled from other doses, and the other elements and quantities are unchecked at this one. No measured shift was compared for P. No measured shift was compared for V.", "limits": "There is no silicon channel, gate metal or fixed charge, and the layer was put at the interface by hand. The potentials have no explicit long-range electrostatics. PET-MAD's energies favour large dipoles more than r²SCAN's do, so it probably exaggerates differences between layers. The slab's free faces can set its gap. The melt's height is fixed by an assumed volume for each oxide, which the added thickness mostly repeats.", "note": "This is one small glass. Its step scatters from glass to glass by 0.6 to 1.2 V, depending on the layer, so only the mean of many is a prediction. A state's shares are as the DFT code divides it among the atoms, and another division would give other shares.", "zero_of_the_shifts": "The blank only adds HfO₂ to HfO₂, which should shift nothing, yet its vacuum step lies 0.41 ± 0.05 V from that of the stack with no layer, for an unknown cause. So the zero of these shifts is unsure by about that much, and those from the blank were mostly more negative than the measured ones.", "r2SCAN": {"vacuum_step_hafnia_less_silica_eV": -0.268, "slab_gap_eV": 1.976, "highest_filled_state_shares": {"Si": 0.0, "O": 0.93, "Hf": 0.06, "V": 0.01, "P": 0.0}, "lowest_empty_state_shares": {"Si": 0.0, "O": 0.23, "Hf": 0.0, "V": 0.76, "P": 0.01}, "threshold_shift_V": -1.186, "largest_force_left_eV_per_angstrom": 0.069, "dopants": {"P": {"effective_coordination_number": 3.93, "oxygen_bond_angstrom": 1.536, "share_of_its_oxygens_on_Si": 0.25, "share_of_its_oxygens_on_Hf": 0.38}, "V": {"effective_coordination_number": 3.7, "oxygen_bond_angstrom": 1.719, "share_of_its_oxygens_on_Si": 0.0, "share_of_its_oxygens_on_Hf": 0.48}}, "Si_O_Si_bridges": 45, "oxygens_on_one_Si": 6, "O_O_bonds": 0}, "structure_from_the_learned_potentials": {"cell_angstrom": [10.5, 10.5, 32.0], "elements": "Si O O O O Si O Si O O O O O O O O Si O O O O Si Si O Si Si Si Si O O O O O O O O O Si O O O Si Si O O O Si O Si Si Si Si O O Si O O O O O O O Si Si O O Si Si O Si O O O O O O O Hf O O O O O O Hf Hf Hf Hf Hf Hf Hf O O Hf Hf Hf Hf Hf Hf Hf Hf Hf Hf O O O O O Hf O O O Hf O O Hf O O O O O O O O O O O O O Hf O O Hf O O O O O Hf O O O O O O O O V O O V O P O O O V P V P O O O O O P O O O O O V O O O O O O P O V O O P O O", "tags": "000001100110010111111111100010001000000110111110011101001001010011111110221112121112121112222121111112212212211121221112221222122211222211122112111111111111111111111111111111111111111111", "positions_angstrom": [[9.438, 1.567, 7.41], [3.667, 6.087, 7.569], [10.252, 8.343, 5.79], [7.912, 2.169, 7.563], [0.241, 3.894, 8.691], [1.804, 10.122, 11.271], [4.443, 1.986, 13.972], [0.986, 3.529, 7.318], [6.335, 0.138, 7.324], [6.802, 5.31, 11.379], [2.635, 0.44, 12.403], [3.45, 8.221, 9.093], [4.907, 9.695, 5.433], [0.806, 2.715, 10.951], [9.073, 8.654, 8.289], [10.411, 8.017, 16.396], [0.719, 7.402, 11.388], [8.842, 1.742, 10.995], [0.965, 5.99, 10.548], [2.352, 2.956, 13.021], [3.892, 8.838, 13.449], [6.266, 6.669, 10.699], [8.775, 1.954, 12.609], [1.903, 8.513, 11.444], [10.304, 5.083, 9.76], [6.342, 1.71, 7.68], [2.511, 9.424, 8.503], [1.383, 8.343, 5.993], [0.292, 0.179, 11.236], [2.467, 2.821, 7.44], [5.47, 8.047, 7.373], [5.261, 2.635, 6.863], [7.882, 3.302, 12.798], [9.355, 0.16, 6.629], [1.267, 4.969, 6.644], [10.402, 2.577, 6.554], [9.43, 6.233, 9.029], [3.481, 10.419, 5.844], [10.253, 1.352, 8.804], [2.209, 10.417, 9.718], [5.37, 6.327, 9.412], [2.72, 5.62, 6.323], [3.427, 1.843, 12.673], [6.433, 1.125, 12.126], [5.932, 1.546, 9.35], [5.281, 7.421, 11.737], [10.244, 5.867, 13.624], [7.583, 8.795, 6.044], [6.082, 9.27, 6.509], [5.417, 1.051, 10.816], [5.068, 8.895, 12.307], [8.945, 7.675, 9.54], [2.229, 6.995, 5.559], [10.238, 2.219, 13.256], [9.071, 9.065, 6.7], [2.196, 9.582, 5.274], [0.557, 4.649, 12.978], [1.453, 8.596, 7.599], [3.56, 4.339, 5.656], [7.466, 7.637, 10.196], [3.37, 10.364, 7.485], [9.958, 8.136, 10.695], [4.518, 7.212, 8.382], [3.714, 2.834, 6.343], [4.874, 9.987, 11.072], [9.261, 4.496, 10.872], [0.846, 3.148, 12.54], [8.142, 4.712, 12.042], [5.867, 2.982, 16.062], [10.325, 1.496, 10.408], [4.254, 2.083, 11.302], [3.457, 1.497, 5.413], [0.307, 9.777, 24.699], [3.811, 2.003, 24.908], [9.022, 8.722, 23.109], [1.749, 0.588, 22.256], [5.502, 3.357, 22.992], [7.31, 0.531, 26.288], [9.21, 5.841, 22.628], [7.306, 9.777, 24.701], [4.153, 4.374, 17.753], [3.954, 1.214, 21.384], [2.162, 3.401, 23.076], [5.558, 6.938, 26.719], [7.464, 4.928, 22.546], [3.809, 0.53, 26.287], [9.06, 2.242, 21.304], [7.447, 10.07, 22.573], [5.706, 2.192, 21.304], [2.058, 8.368, 25.184], [9.059, 3.122, 25.204], [9.057, 4.496, 26.673], [2.06, 1.681, 26.723], [5.599, 7.339, 21.312], [5.559, 8.368, 25.184], [0.206, 9.784, 22.539], [2.192, 2.127, 20.838], [7.003, 9.278, 19.071], [3.028, 5.451, 16.311], [3.831, 4.669, 22.568], [3.883, 10.19, 22.657], [7.308, 5.788, 26.298], [3.808, 5.788, 26.298], [2.066, 8.606, 22.968], [9.058, 6.937, 26.719], [5.557, 9.742, 26.651], [6.335, 8.871, 17.16], [2.056, 4.496, 26.672], [5.56, 3.12, 25.204], [0.39, 3.273, 21.187], [9.266, 0.721, 22.617], [1.93, 5.918, 22.742], [0.308, 5.787, 26.297], [5.118, 10.338, 19.316], [3.806, 4.528, 24.719], [0.309, 0.531, 26.287], [0.414, 9.805, 18.202], [8.269, 7.685, 18.991], [5.343, 8.596, 22.998], [0.307, 4.529, 24.717], [5.558, 4.496, 26.672], [7.309, 4.53, 24.718], [1.196, 7.319, 20.606], [0.309, 2.006, 24.908], [9.061, 9.74, 26.652], [2.057, 6.937, 26.717], [10.328, 1.295, 19.819], [3.809, 7.252, 24.902], [0.307, 7.251, 24.9], [9.059, 8.367, 25.184], [3.756, 3.558, 20.949], [5.717, 0.641, 22.867], [2.06, 3.12, 25.204], [9.059, 1.68, 26.726], [7.308, 7.251, 24.901], [7.31, 2.006, 24.909], [9.284, 5.934, 17.362], [7.449, 3.485, 21.131], [0.268, 4.637, 22.658], [5.561, 1.68, 26.726], [2.06, 9.743, 26.652], [5.645, 5.887, 22.766], [6.989, 8.856, 21.048], [3.804, 9.776, 24.699], [3.957, 4.158, 15.008], [4.122, 8.958, 15.925], [10.166, 9.478, 20.567], [0.518, 9.791, 16.319], [3.354, 8.815, 18.373], [1.718, 3.755, 16.337], [2.326, 7.278, 21.696], [1.359, 6.195, 17.219], [3.675, 9.823, 19.494], [5.702, 2.621, 19.114], [6.907, 4.854, 18.217], [8.692, 5.754, 13.163], [8.172, 5.992, 19.164], [4.519, 2.772, 15.331], [4.887, 8.088, 17.512], [6.839, 0.263, 13.434], [8.601, 10.423, 18.744], [2.886, 7.003, 14.892], [10.456, 5.844, 15.209], [3.769, 6.382, 21.152], [9.436, 5.349, 19.879], [10.459, 6.509, 16.653], [6.524, 9.296, 12.971], [3.692, 1.945, 16.343], [7.101, 6.075, 20.725], [9.736, 10.325, 15.634], [3.713, 8.998, 20.893], [5.709, 3.703, 17.858], [8.368, 0.551, 13.345], [2.044, 2.689, 18.801], [6.29, 0.56, 14.742], [7.379, 0.989, 20.986], [2.576, 0.346, 19.54], [1.215, 1.032, 16.591], [3.168, 8.518, 14.842], [1.86, 9.325, 14.957], [2.098, 2.356, 17.16], [9.084, 3.338, 23.087], [4.664, 6.593, 16.817], [10.029, 10.36, 19.317], [0.387, 7.174, 12.95], [5.492, 7.676, 19.178]]}, "structure_after_r2SCAN": {"cell_angstrom": [10.5, 10.5, 32.0], "elements": "Si O O O O Si O Si O O O O O O O O Si O O O O Si Si O Si Si Si Si O O O O O O O O O Si O O O Si Si O O O Si O Si Si Si Si O O Si O O O O O O O Si Si O O Si Si O Si O O O O O O O Hf O O O O O O Hf Hf Hf Hf Hf Hf Hf O O Hf Hf Hf Hf Hf Hf Hf Hf Hf Hf O O O O O Hf O O O Hf O O Hf O O O O O O O O O O O O O Hf O O Hf O O O O O Hf O O O O O O O O V O O V O P O O O V P V P O O O O O P O O O O O V O O O O O O P O V O O P O O", "tags": "000001100110010111111111100010001000000110111110011101001001010011111110221112121112121112222121111112212212211121221112221222122211222211122112111111111111111111111111111111111111111111", "positions_angstrom": [[9.438, 1.567, 7.41], [3.667, 6.087, 7.569], [10.252, 8.343, 5.79], [7.912, 2.169, 7.563], [0.241, 3.894, 8.691], [1.789, 10.112, 11.25], [4.514, 1.979, 13.824], [0.986, 3.529, 7.318], [6.335, 0.138, 7.324], [6.826, 5.27, 11.332], [2.64, 0.445, 12.344], [3.45, 8.221, 9.093], [4.907, 9.695, 5.433], [0.824, 2.679, 10.934], [9.073, 8.654, 8.289], [10.56, 7.982, 16.206], [0.719, 7.389, 11.375], [8.845, 1.738, 10.99], [0.974, 5.991, 10.519], [2.379, 2.949, 12.981], [3.931, 8.872, 13.208], [6.288, 6.614, 10.637], [8.788, 1.953, 12.605], [1.892, 8.505, 11.397], [10.309, 5.084, 9.752], [6.342, 1.71, 7.68], [2.511, 9.424, 8.503], [1.383, 8.343, 5.993], [0.273, 0.149, 11.22], [2.467, 2.821, 7.44], [5.47, 8.047, 7.373], [5.261, 2.635, 6.863], [7.9, 3.298, 12.794], [9.355, 0.16, 6.629], [1.267, 4.969, 6.644], [10.402, 2.577, 6.554], [9.43, 6.233, 9.029], [3.481, 10.419, 5.844], [10.253, 1.352, 8.804], [2.195, 10.421, 9.702], [5.39, 6.281, 9.352], [2.72, 5.62, 6.323], [3.442, 1.841, 12.589], [6.423, 1.127, 12.068], [5.963, 1.59, 9.319], [5.302, 7.382, 11.646], [10.273, 5.841, 13.596], [7.583, 8.795, 6.044], [6.082, 9.27, 6.509], [5.427, 1.056, 10.752], [5.142, 8.883, 12.137], [8.946, 7.671, 9.534], [2.229, 6.995, 5.559], [10.259, 2.196, 13.237], [9.071, 9.065, 6.7], [2.196, 9.582, 5.274], [0.559, 4.628, 12.908], [1.453, 8.596, 7.599], [3.56, 4.339, 5.656], [7.458, 7.619, 10.148], [3.37, 10.364, 7.485], [9.935, 8.116, 10.712], [4.518, 7.212, 8.382], [3.714, 2.834, 6.343], [4.937, 9.976, 10.915], [9.274, 4.473, 10.851], [0.868, 3.125, 12.519], [8.164, 4.7, 12.026], [6.041, 3.005, 15.776], [10.323, 1.481, 10.407], [4.235, 2.064, 11.195], [3.457, 1.497, 5.413], [0.241, 9.628, 24.284], [3.746, 1.854, 24.492], [9.004, 8.584, 22.707], [1.578, 0.525, 21.848], [5.46, 3.212, 22.56], [7.244, 0.382, 25.873], [8.979, 5.726, 22.479], [7.24, 9.628, 24.286], [4.416, 4.49, 17.512], [3.809, 1.261, 21.318], [2.124, 3.28, 22.58], [5.492, 6.788, 26.304], [7.316, 4.702, 22.182], [3.744, 0.38, 25.872], [9.032, 2.095, 20.897], [7.492, 9.938, 22.216], [5.627, 1.978, 20.819], [1.992, 8.219, 24.769], [8.993, 2.972, 24.788], [8.991, 4.346, 26.258], [1.994, 1.532, 26.308], [5.613, 7.202, 20.958], [5.493, 8.218, 24.768], [0.193, 9.648, 22.138], [2.111, 2.151, 20.593], [7.055, 9.455, 18.954], [3.269, 5.502, 16.107], [3.792, 4.544, 22.131], [3.853, 10.071, 22.304], [7.242, 5.638, 25.883], [3.742, 5.639, 25.883], [2.013, 8.482, 22.547], [8.992, 6.787, 26.304], [5.491, 9.593, 26.236], [6.422, 9.11, 16.984], [1.99, 4.346, 26.257], [5.494, 2.97, 24.789], [0.26, 3.214, 20.792], [9.214, 0.597, 22.225], [1.809, 5.818, 22.208], [0.242, 5.638, 25.882], [5.133, 10.498, 19.273], [3.741, 4.378, 24.304], [0.243, 0.382, 25.872], [0.617, 9.797, 17.899], [8.25, 7.66, 18.806], [5.238, 8.443, 22.604], [0.242, 4.38, 24.302], [5.492, 4.347, 26.257], [7.243, 4.38, 24.302], [1.26, 7.355, 20.071], [0.243, 1.857, 24.493], [8.995, 9.591, 26.237], [1.991, 6.788, 26.302], [10.297, 1.228, 19.398], [3.743, 7.102, 24.487], [0.242, 7.101, 24.485], [8.993, 8.217, 24.769], [3.792, 3.483, 20.485], [5.744, 0.469, 22.348], [1.994, 2.971, 24.789], [8.994, 1.53, 26.31], [7.242, 7.101, 24.486], [7.245, 1.856, 24.494], [9.601, 5.92, 17.41], [7.37, 3.233, 20.753], [0.074, 4.644, 22.218], [5.496, 1.531, 26.311], [1.994, 9.593, 26.237], [5.559, 5.746, 22.404], [7.035, 8.66, 20.785], [3.738, 9.627, 24.284], [4.131, 4.205, 14.772], [4.212, 9.016, 15.633], [10.113, 9.406, 20.161], [0.66, 9.797, 16.037], [3.495, 9.038, 17.986], [1.89, 3.808, 16.014], [2.306, 7.193, 21.23], [1.613, 6.232, 17.026], [3.685, 9.929, 19.214], [5.82, 2.536, 18.705], [7.212, 4.753, 17.961], [8.718, 5.753, 13.127], [8.387, 6.014, 19.019], [4.644, 2.814, 15.146], [5.029, 8.222, 17.222], [6.833, 0.224, 13.347], [8.722, 10.253, 18.187], [3.017, 6.997, 14.64], [10.503, 5.755, 15.169], [3.757, 6.316, 20.72], [9.603, 5.56, 19.997], [10.671, 6.509, 16.556], [6.6, 9.27, 12.797], [3.84, 2.054, 16.222], [7.079, 5.902, 20.384], [9.836, 10.262, 15.382], [3.591, 9.006, 20.513], [5.939, 3.723, 17.565], [8.351, 0.556, 13.314], [1.986, 2.785, 18.479], [6.232, 0.431, 14.645], [7.419, 0.688, 20.378], [2.634, 0.493, 19.226], [1.345, 1.033, 16.216], [3.255, 8.511, 14.595], [1.919, 9.276, 14.674], [2.147, 2.404, 16.874], [9.011, 3.201, 22.671], [4.901, 6.711, 16.497], [10.072, 10.285, 18.906], [0.418, 7.152, 12.935], [5.51, 7.804, 18.902]]}, "run_times": ["melt and quench of 2 cells with the learned potential PET-MAD, 64 runs (186 atoms): 2,482 to 6,458 s each on 4 vCPUs (AMD EPYC, Intel Xeon).", "r²SCAN relaxation, 127 runs (186 atoms): 178 to 1,046 s each on 16 vCPUs (AMD EPYC, Intel Xeon).", "HSE06 single point, 4 runs (186 atoms): 775 to 1,343 s each on 16 vCPUs (AMD EPYC, Intel Xeon)."]}